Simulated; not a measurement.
{"series": "A molecule breaks one of a surface atom's bonds (the proton's relay: none; the surface: Si(111), with one H on each top Si atom; the site: 1; the bond: to *Si (a back bond); the atom's end groups: (OH)₂; the atom's bonds to the solid: 2; the earlier steps: 1 × H₂O)", "what_changes": "the etchant", "about": "These values are gathered from the members' own records, and the series may have further members that aren't given here. A pair of members is compared in the methods that have both. The methods disagree on it if two put it in opposite orders, each by more than any stated margin, and it's otherwise too close to tell if one is within that margin. Signs are counted likewise. A percentage is null where the mean size is within the margin. Agreement between methods doesn't show that they're right.", "quantities": [{"quantity": "the reaction energy, in eV", "methods_and_checks": [{"for": ["HF"], "about": "Plane-wave PAW DFT on slabs in the DFT code, with no zero-point terms. A learned potential proposed the structures, r²SCAN+rVV10 converged them, and any other method is a single point on those. Where 17 saddles from the same search were set against experiments, mostly for small molecules on silicon and metals, r²SCAN+rVV10's energy from the gas was off by 0.38 eV on average (70% of their mean size), and too low in 16. Against seven measured activation energies of eliminations from silanes, halodisilanes and germanes in the gas, r²SCAN+rVV10 with zero-point terms was off by 0.18 eV on average (8%), and missed our mark on the changes between like reactions (0.28 eV off, or about 100% of their mean size). On those molecules ωB97M-V (7%) and CCSD(T) (5%) met our marks. The highest step of one atom's removal didn't predict the measured activation energies of eight whole etches of Si and SiO₂, and missed our mark. Three of those, all by halogens or their atoms, had a stage for which no path to a stable product was found, and the other five were off by 0.8 eV on average (about 80%). RPBE has no dispersion term, so can put a state that dispersion binds, as it does a large adsorbed molecule, far too high. The methods' agreement is therefore also counted without it. A value “on a cluster” is a hybrid's on the slab, corrected to the named method on a cluster that is cut from it, and so isn't independent of that hybrid's."}, {"for": ["H₂O₂"], "about": "Plane-wave PAW DFT on slabs in the DFT code, with no zero-point terms. A learned potential proposed the structures, r²SCAN+rVV10 converged them, and any other method is a single point on those. Where 17 saddles from the same search were set against experiments, mostly for small molecules on silicon and metals, r²SCAN+rVV10's energy from the gas was off by 0.38 eV on average (70% of their mean size), and too low in 16. Against seven measured activation energies of eliminations from silanes, halodisilanes and germanes in the gas, r²SCAN+rVV10 with zero-point terms was off by 0.18 eV on average (8%), and missed our mark on the changes between like reactions (0.28 eV off, or about 100% of their mean size). On those molecules ωB97M-V (7%) and CCSD(T) (5%) met our marks. The highest step of one atom's removal didn't predict the measured activation energies of eight whole etches of Si and SiO₂, and missed our mark. Three of those, all by halogens or their atoms, had a stage for which no path to a stable product was found, and the other five were off by 0.8 eV on average (about 80%). RPBE has no dispersion term, so can put a state that dispersion binds, as it does a large adsorbed molecule, far too high. The methods' agreement is therefore also counted without it."}], "members": [{"member": "HF", "r²SCAN+rVV10": -1.24, "CCSD(T) on a cluster": -1.18, "HSE06-D3(BJ)": -1.02, "rev-vdW-DF2": -1.07, "RPBE": -0.76, "ωB97M-V on a cluster": -1.26}, {"member": "H₂O₂", "note": "Its own record lists a doubt. A search for the etchant's first reaction there has a record of its own.", "r²SCAN+rVV10": -4.67, "HSE06-D3(BJ)": -4.41, "rev-vdW-DF2": -4.3, "RPBE": -3.48, "ωB97M-V": -4.79}], "agreement": {"margin": 0.03, "all methods but CCSD(T) on a cluster and RPBE and ωB97M-V on a cluster": {"on_each_member's_sign": {"agree": 2, "disagree": 0}, "on_each_pair's_order": {"agree": 1, "disagree": 0}}, "all methods": {"on_each_member's_sign": {"agree": 2, "disagree": 0}, "on_each_pair's_order": {"agree": 1, "disagree": 0}}, "HSE06-D3(BJ) against r²SCAN+rVV10": {"on_each_member's_sign": {"agree": 2, "disagree": 0}, "on_each_pair's_order": {"agree": 1, "disagree": 0}, "mean_difference": 0.24, "mean_absolute_difference_as_percent_of_the_mean_size": 8.1, "mean_absolute_difference_in_changes_between_members_as_percent_of_their_mean_size": 1.2}, "rev-vdW-DF2 against r²SCAN+rVV10": {"on_each_member's_sign": {"agree": 2, "disagree": 0}, "on_each_pair's_order": {"agree": 1, "disagree": 0}, "mean_difference": 0.27, "mean_absolute_difference_as_percent_of_the_mean_size": 9.1, "mean_absolute_difference_in_changes_between_members_as_percent_of_their_mean_size": 5.8}, "RPBE against r²SCAN+rVV10": {"on_each_member's_sign": {"agree": 2, "disagree": 0}, "on_each_pair's_order": {"agree": 1, "disagree": 0}, "mean_difference": 0.835, "mean_absolute_difference_as_percent_of_the_mean_size": 28.3, "mean_absolute_difference_in_changes_between_members_as_percent_of_their_mean_size": 20.7}}}]}